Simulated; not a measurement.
{"formula": "KLiTiF6", "space_group": "P312", "property": "phonon spectrum", "method": {"name": "harmonic phonons by finite displacements in r²SCAN", "program": "Our DFT code for the forces and phonopy 4.13 for the dynamical matrices, with our own scripts for the force constants, their interpolation and the sums", "known_error": "In our tests of r²SCAN on insulators without moments, the highest optical frequency at Γ, without any longitudinal shift, was typically 1.3% from the measured one (91 crystals) and the entropy at 298 K 1.2% (62), with nine in ten within about 6 and 4%, but one soft polar mode was 30% too low. Those tests had phonopy's usual interpolation, and not this one, which hasn't been tested against measurement. It's least sure for the softest sound waves, which it can make too stiff or too soft, and so for the displacements, above all in layers, chains or molecules."}, "notes": ["The force constants are from frozen waves at 4 distinct wavevectors, on a superlattice that is at least 10 Å across. One further wave was calculated apart, and the interpolation doesn't use it.", "The LO–TO splitting is from Born charges and ε∞ found by perturbation theory in our DFT code with r²SCAN.", "The optical frequencies at Γ are without the shift of the longitudinal modes.", "The sums over the modes are given whether or not the crystal survives to each temperature, and leave out anharmonicity and thermal expansion.", "An instability between the calculated wavevectors could be missed, as could a weak one to a uniform strain.", "The Debye temperature is that of a Debye spectrum with the same mean frequency, and can lie far from the usual one, which rests on the sound waves.", "The remaining notes are on the crystal's structure and ground state.", "The gap of a halide in r²SCAN is typically 25 to 35% too narrow, by our tests."], "values": {"has_imaginary_modes": false, "highest_frequency_cm-1": 704, "optical_frequencies_at_gamma_cm-1": [88, 88, 99, 123, 123, 175, 178, 178, 191, 204, 264, 264, 307, 328, 328, 345, 367, 367, 467, 467, 568, 568, 602, 608], "highest_longitudinal_frequency_at_gamma_cm-1": 704, "frequencies_at_zone_boundary_cm-1": {"L": [34, 55, 79, 90, 101, 119, 120, 146, 159, 159, 167, 193, 245, 253, 264, 293, 316, 327, 362, 370, 394, 481, 508, 585, 590, 604, 630], "M": [39, 56, 88, 94, 111, 116, 130, 134, 155, 168, 173, 186, 243, 254, 259, 285, 318, 326, 363, 370, 401, 488, 491, 560, 592, 605, 667], "A": [47, 47, 70, 101, 101, 107, 107, 156, 156, 172, 172, 185, 208, 265, 265, 314, 329, 329, 349, 367, 367, 469, 469, 564, 564, 602, 703]}, "dispersion_cm-1": {"(ζ, 0, 0)": {"ζ = 0": [0, 0, 0, 88, 94, 99, 123, 135, 175, 179, 179, 191, 204, 264, 270, 307, 328, 345, 349, 367, 408, 467, 484, 568, 602, 608, 674], "ζ = 1/4*": [26, 54, 75, 83, 95, 105, 128, 129, 167, 169, 183, 185, 228, 255, 265, 301, 327, 327, 360, 369, 404, 474, 488, 577, 590, 604, 670], "ζ = 1/2": [39, 56, 88, 94, 111, 116, 130, 134, 155, 168, 173, 186, 243, 254, 259, 285, 318, 326, 363, 370, 401, 488, 491, 560, 592, 605, 667]}, "(ζ, ζ, 0)": {"ζ = 0": [0, 0, 0, 88, 94, 99, 123, 135, 175, 179, 179, 191, 204, 264, 270, 307, 328, 345, 349, 367, 408, 467, 484, 568, 602, 608, 674], "ζ = 1/3*": [62, 65, 93, 95, 96, 112, 142, 144, 146, 164, 168, 187, 242, 257, 272, 278, 312, 324, 365, 380, 394, 477, 489, 556, 605, 634, 637], "ζ = 1/2": [39, 56, 88, 94, 111, 116, 130, 134, 155, 168, 173, 186, 243, 254, 259, 285, 318, 326, 363, 370, 401, 488, 491, 560, 592, 605, 667]}, "(0, 0, ζ)": {"ζ = 0": [0, 0, 0, 88, 88, 113, 123, 123, 175, 178, 178, 204, 218, 264, 264, 313, 328, 328, 345, 367, 367, 467, 467, 568, 568, 602, 704], "ζ = 1/4*": [32, 35, 51, 88, 95, 118, 118, 124, 172, 175, 176, 203, 207, 264, 265, 313, 328, 329, 347, 367, 367, 467, 469, 565, 566, 602, 703], "ζ = 1/2": [47, 47, 70, 101, 101, 107, 107, 156, 156, 172, 172, 185, 208, 265, 265, 314, 329, 329, 349, 367, 367, 469, 469, 564, 564, 602, 703]}}, "density_of_states": {"bin_width_cm-1": 40, "percent_of_modes": [1, 9, 13, 9, 12, 1, 10, 6, 6, 10, 1, 3, 4, 0, 6, 6, 2, 0]}, "mean_frequency_cm-1": 283, "mean_frequency_by_element_cm-1": {"K": 124, "Li": 340, "Ti": 361, "F": 287}, "debye_temperature_of_the_mean_frequency_K": 543, "widest_gap_cm-1": 58, "branch_groups": [{"branches": 21, "range_cm-1": [0, 408], "kinetic_energy_percent": {"F": 65, "K": 14, "Li": 13}}, {"branches": 2, "range_cm-1": [466, 508], "kinetic_energy_percent": {"F": 92}}, {"branches": 4, "range_cm-1": [555, 704], "kinetic_energy_percent": {"F": 63, "Ti": 32}}], "zero_point_energy_meV_per_atom": 52.7, "vibrational_free_energy_meV_per_atom": {"50 K": 52, "100 K": 49, "200 K": 36, "298 K": 13, "600 K": -94, "1000 K": -293}, "vibrational_entropy_J_per_K_mol_atoms": {"50 K": 2.8, "100 K": 8.2, "200 K": 18.0, "298 K": 25.6, "600 K": 41.3, "1000 K": 53.7}, "isochoric_heat_capacity_J_per_K_mol_atoms": {"50 K": 5.1, "100 K": 10.8, "200 K": 17.5, "298 K": 20.7, "600 K": 23.7, "1000 K": 24.5}, "isochoric_specific_heat_at_298_K_J_per_g_K": 0.896, "mean_on_site_force_constant_N_per_m": {"K": 41, "Li": 52, "Ti": 521, "F": 128}, "rms_displacement_along_one_axis_at_298_K_Å": {"K": 0.148, "Li": 0.153, "Ti": 0.118, "F": 0.157}, "rms_displacement_along_one_axis_at_0_K_Å": {"K": 0.065, "Li": 0.093, "Ti": 0.047, "F": 0.072}, "rms_displacement_by_axis_at_298_K_Å": {"K": {"c": 0.122, "perpendicular to c": 0.159}, "Li": {"c": 0.182, "perpendicular to c": 0.137}, "Ti": {"c": 0.131, "perpendicular to c": 0.11}, "F": {"c": 0.167, "perpendicular to c": 0.152}}}, "structure": {"cell": {"a": 5.189, "c": 5.694}, "sites": [["K", "1a", 0, 0, 0], ["Li", "1d", "1/3", "2/3", 0.5], ["Ti", "1f", "2/3", "1/3", 0.5], ["F", "6l", 0.3892, 0.0207, 0.3122]], "relaxed_in": "r²SCAN", "starting_structure": "a calculated one from the Alexandria database"}, "ground_state": {"method": "r²SCAN", "program": "our DFT code", "energy_above_hull_meV_per_atom": 8, "magnetic_order": "none"}, "repeats": [{"of": "harmonic phonons", "report": ["VASP repeated the harmonic phonons with r²SCAN, on our DFT code's structure, at all its wavevectors. The Born charges and ε∞ are our DFT code's. VASP also repeated what was calculated apart, at q = (1/8, 0, 0). Here q is in the reciprocal axes of the conventional cell.", "Stability of the harmonic phonons in r²SCAN: no mode is imaginary at the wavevectors that were calculated. A weak instability to a uniform strain can be missed.", "At Γ the optical modes are at 89 (×2), 99, 123 (×2), 175, 179 (×2), 191, 205, 266 (×2), 304, 327 (×2), 343, 367 (×2), 464 (×2), 564 (×2), 600 and 605 cm⁻¹. That is without the field of a longitudinal wave, with which the highest is 701 cm⁻¹. No mode elsewhere is higher.", "On the zone's boundary, where a wave doubles the cell, the lowest mode at each point is 37 cm⁻¹ at L, 43 cm⁻¹ at M and 49 cm⁻¹ at A. The softest has 64% of its kinetic energy on F, 19% on K and 15% on Ti, and moves the atoms mostly perpendicular to c. F moves furthest.", "For this check both codes moved the atoms by about 0.025 Å, and not the first run's 0.003, so our test by energy that the electrons kept their state is looser. VASP's energy at rest isn't tested, since the codes' energies can't be compared.", "VASP repeated the forces on our DFT code's structure."], "run_times": {"this_calculation": ["Our DFT code, r²SCAN single point, 46 runs: from 28 s (9 atoms, 96 k-points) to 74 s (18 atoms, 48 k-points) on 4 vCPUs (Intel Xeon), summing to 35 min.", "Our DFT code, r²SCAN single point, 15 runs (72 atoms, 18 k-points): 33 to 92 s each on 16 vCPUs (Intel Xeon), summing to 13 min.", "phonopy, phonon spectrum and thermal properties from given force constants (9 atoms): 5 s on 4 vCPUs (AMD EPYC)."]}}], "notes_on_the_results": {"notes": ["For the interpolation, each force constant, apart from the dipoles' part, which is summed by Ewald's method, is shared among its pair's periodic images, with weights that fall as the seventh power of their distance, and the shares are then adjusted to meet Born and Huang's conditions of rotational invariance and zero stress. That leaves the modes at the superlattice's own wavevectors as they were calculated.", "Calculated apart, the lowest mode is 16 cm⁻¹ at q = (1/8, 0, 0), where the interpolation gives 16. Wavevectors q are in the reciprocal axes of the conventional cell.", "The zone's boundary is listed only where a wave doubles the cell. The softest mode there has 62% of its kinetic energy on F, 21% on K and 15% on Ti, and moves the atoms mostly perpendicular to c. F moves furthest.", "The dispersion's lines are in the reciprocal axes of the conventional cell, and run from Γ up to the wave that doubles the primitive cell. A point with * is interpolated, which is least sure for the lowest branches, and can make a real mode imaginary, or an imaginary one real. At ζ = 0 the longitudinal modes have their shift for that direction."]}, "run_times": {"this_property": ["Our DFT code, r²SCAN single point, 48 runs: from 9 s (9 atoms, 96 k-points) to 60 s (18 atoms, 48 k-points) on 4 vCPUs, summing to 22 min.", "Our DFT code, r²SCAN single point, 15 runs (72 atoms, 18 k-points): 29 s to 1.7 min each on 16 vCPUs (Intel Xeon), summing to 12 min.", "Our DFT code, r²SCAN DFPT permittivity and Born charges with their ground state (9 atoms, 81 k-points, further k-points of its own for the field's response): 16 s on 4 vCPUs (Intel Xeon).", "phonopy, phonon spectrum and thermal properties from given force constants (9 atoms): 4 s on 4 vCPUs (AMD EPYC).", "phonopy, phonon spectrum and thermal properties from given force constants (9 atoms): 11 s on 1 vCPU (Intel Xeon).", "phonopy, phonon density of states from given force constants (9 atoms): 5 s on 1 vCPU (Intel Xeon).", "phonopy, phonon dispersion from given force constants (9 atoms): 1 s on 1 vCPU (Intel Xeon).", "Together these used 4.8 vCPU-hours."]}}